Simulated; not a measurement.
{"formula": "YTe3", "space_group": "Cmcm", "property": "relaxed structure and formation energy", "method": {"name": "r²SCAN+rVV10", "program": "dft", "known_error": "On layered crystals in our tests, it missed measured formation enthalpies by 0.08 eV per atom and volumes by 1.9% on average. Its competing phases and elements may have used any of our builds. Put on one zero, their energies agreed within 0.13 meV per atom in nine of ten, but about one magnetic run in fifty ended in another state."}, "notes": ["A learned potential took the relaxation's first steps, and DFT finished it. No distortion of lower symmetry was looked for, except any that an order of spins or orbitals brings, so the crystal may be unstable against one.", "The values with spin–orbit coupling rest on a further run, with no atom moved. All the others leave it out.", "The hull is built from a list of measured and predicted phases of these elements, in the same method. Most of those were relaxed by a learned potential and then loosely by DFT, which in a few left the potential's cell as it was.", "In our tests the cohesive energies of 22 transition metals missed by 0.4 eV per atom on average, and a compound carries its elements' errors in proportion.", "The states at the Fermi level are averaged over about 0.1 eV.", "A label such as Te1 counts that element's sites, in the structure's order.", "The formation energy is relative to hcp Y (ferromagnetic in r²SCAN+rVV10, unlike the real metal; the moments lower that metal by about 40 meV per Y atom) and trigonal Te.", "Our list of phases has no other structure of this formula, so none was compared."], "values": {"formation_energy_eV_per_atom": -1.082, "energy_above_hull_meV_per_atom": 0, "cohesive_energy_eV_per_atom": 4.05, "band_gap_eV": 0.0, "states_at_fermi_level_per_eV_per_atom": 0.2, "unenhanced_sommerfeld_coefficient_mJ_per_K2_per_mol_of_atoms": 0.48, "density_g_per_cm3": 6.53, "volume_Å3_per_atom": 29.99, "magnetic_order": "none", "formation_energy_with_spin_orbit_eV_per_atom": -1.075, "band_gap_with_spin_orbit_eV": 0.0, "states_at_fermi_level_with_spin_orbit_per_eV_per_atom": 0.22, "dimensions_of_bonding": 2, "is_polar": false, "nearest_neighbours_Å": {"Te–Te": 3.05, "Y–Te": 3.19}, "neighbours": {"Y": "9 Te (5 at 3.19, 2 at 3.30 and 2 at 3.32 Å)", "Te1": "5 Y at 3.19 Å", "Te2": "4 Te at 3.05 Å and 2 Y at 3.30 Å", "Te3": "4 Te at 3.05 Å and 2 Y at 3.32 Å"}, "lowest_mixture_of_other_formulas": [{"formula": "Y2Te5", "space_group": "Cmcm", "share_of_atoms": 0.875, "formation_energy_eV_per_atom": -1.213, "structure_is_by_analogy": true}, {"formula": "Te", "share_of_atoms": 0.125}], "energy_above_that_mixture_meV_per_atom": -21}, "structure": {"cell": {"a": 4.271, "b": 25.746, "c": 4.363}, "sites": [["Y", "4c", 0, 0.1702, 0.25], ["Te", "4c", 0, 0.2942, 0.25], ["Te", "4c", 0, 0.5726, 0.25], ["Te", "4c", 0, 0.9272, 0.25]], "relaxed_in": "r²SCAN+rVV10", "before_relaxation": {"source": "a calculated one from the Materials Project", "space_group": "Cmcm", "cell": {"a": 4.337, "b": 26.363, "c": 4.338}, "sites": [["Y", "4c", 0, 0.1716, 0.25], ["Te", "4c", 0, 0.2932, 0.25], ["Te", "4c", 0, 0.5756, 0.25], ["Te", "4c", 0, 0.9244, 0.25]]}}, "notes_on_the_results": {"notes": ["Through its 9 Te, Y shares faces with 4 Y, edges with 4 Y, and corners with 4 Y.", "The strongest bonds, judged by their lengths, form layers, and the shortest contact between those is Te–Te at 4.31 Å.", "The relaxed crystal is itself among the listed phases, one from the Materials Project, and the Materials Project or the COD lists a sample in its space group.", "No lower state came from starting with parallel spins."]}, "run_times": {"relaxation_and_ground_state": ["r²SCAN+rVV10 single point, 4 runs (8 atoms): from 9 s (160 k-points, light settings) to 17 s (160 k-points, spin-polarised, light settings) on 4 vCPUs, summing to 51 s.", "r²SCAN+rVV10 relaxation, 2 runs (8 atoms, 7 steps): 10 s (144 k-points) and 23 s (480 k-points) on 16 vCPUs (AMD EPYC).", "r²SCAN+rVV10 single point with band energies (8 atoms, 243 k-points, bands at 177 k-points): 8 s on 16 vCPUs (AMD EPYC).", "r²SCAN+rVV10 single point with density of states (8 atoms, 100 k-points, 800-point k-mesh for the density of states): 8 s on 16 vCPUs (AMD EPYC).", "r²SCAN+rVV10+SOC single point with density of states (8 atoms, 100 k-points, 800-point k-mesh for the density of states): 19 s on 16 vCPUs (Intel Xeon).", "Together these used 22 vCPU-minutes."]}}